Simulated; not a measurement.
{"formula": "NaAgZrSe3", "space_group": "P2_1/m", "property": "band gap", "method": {"name": "HSE06, without phonons or spin–orbit coupling, but for the values that name the coupling", "program": "dft", "known_error": "In our tests on nine compounds of Cu with an early transition metal, HSE06 was usually too wide, by 0.3 eV on average, and in two such oxides of Ag it was within 0.25."}, "notes": ["Coordinates of k are in the reciprocal axes of the conventional cell."], "values": {"band_gap_eV": 1.11, "gap_type": "indirect", "valence_top_at": "Γ", "conduction_bottom_at": "zone-boundary point k = (0, 0, 0.5)", "least_direct_gap_eV": 1.19, "least_direct_gap_at": "Γ", "band_gap_with_spin_orbit_eV": 1.09}, "structure": {"cell": {"a": 7.772, "b": 3.93, "c": 9.707, "beta": 105.86}, "sites": [["Na", "2e", 0.257, 0.25, 0.2965], ["Ag", "2e", 0.0776, 0.25, 0.5998], ["Zr", "2e", 0.688, 0.25, 0.1661], ["Se", "2e", 0.0857, 0.25, 0.8658], ["Se", "2e", 0.5684, 0.25, 0.8663], ["Se", "2e", 0.7106, 0.25, 0.4458]], "relaxed_in": "r²SCAN", "starting_structure": "a calculated one from the Alexandria database"}, "ground_state": {"method": "r²SCAN", "program": "dft", "energy_above_hull_meV_per_atom": 16, "band_gap_eV": 0.68, "magnetic_order": "none"}, "notes_on_the_results": {"notes": ["The gap with spin–orbit coupling is HSE06's, less the 0.02 eV that the coupling takes from the gap in r²SCAN on this structure."]}, "run_times": {"this_property": ["HSE06 single point with band energies (12 atoms, 70 k-points, bands at 2 k-points): 89 s on 16 vCPUs (Intel Xeon).", "HSE06 single point (12 atoms, 70 k-points): 21 s on 16 vCPUs (AMD EPYC).", "r²SCAN+SOC single point with band energies (12 atoms, 60 k-points, with a search for the band edges over many further k-points): 24 s on 16 vCPUs (Intel Xeon).", "Together these used 36 vCPU-minutes.", "Of these, the runs added for a study of the band edges with spin–orbit coupling (methods run: r²SCAN+SOC) used 6.4 vCPU-minutes.", "A calculation may also rest on runs that weren't added for it."]}}